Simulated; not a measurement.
{"formula": "HgCd7Te8", "space_group": "F-43m", "property": "Bader charges", "method": {"name": "r²SCAN+rVV10, with Bader's analysis of the density", "program": "our DFT code", "known_error": "In our tests on over 100 crystals, our DFT code's and VASP's mean charges of an element differed by 0.01 e in the median, and by about 0.3 e at most, in perchlorates, where our DFT code's match a calculation with all the electrons."}, "notes": ["Sites are numbered by element in the order of the structure's list, and are given only where an element's atoms differ by 0.05 e or more.", "A Bader charge is not an oxidation state: in a salt it's usually smaller, and in an alloy it also counts how the atoms share the space.", "Our own script averages the atoms' charges, and gives any maximum of the density on a bond between two like atoms of a non-metal or metalloid to those atoms.", "The values leave out spin–orbit coupling.", "The remaining notes are on the crystal's structure and ground state.", "Without spin–orbit coupling, a narrow gap in r²SCAN+rVV10 of a compound of Sb, Te, Hg or Tl can be too wide as well as too narrow.", "With spin–orbit coupling a gap in r²SCAN+rVV10 is usually too narrow, so it needn't be nearer the real one than the gap without."], "caution": "The crystal's structure or ground state is in some doubt; see the notes after the results.", "values": {"mean_charges_e": {"Hg": 0.19, "Cd": 0.61, "Te": -0.55}, "charges_of_unlike_sites_e": {"Te1": -0.61, "Te2": -0.5}, "mean_basin_volumes_Å3": {"Hg": 29.8, "Cd": 24.6, "Te": 44.0}}, "structure": {"cell": {"a": 13.037}, "sites": [["Hg", "4a", 0, 0, 0], ["Cd", "4b", 0.5, 0.5, 0.5], ["Cd", "24g", 0.0003, 0.25, 0.25], ["Te", "16e", 0.375, 0.375, 0.375], ["Te", "16e", 0.8747, 0.8747, 0.8747]], "relaxed_in": "r²SCAN+rVV10", "starting_structure": "an ordered model of a disordered alloy, made by putting other elements into a structure from the Materials Project or the Crystallography Open Database and relaxing it with the learned potential PET-OMat"}, "ground_state": {"method": "r²SCAN+rVV10", "program": "our DFT code", "energy_above_hull_meV_per_atom": 2, "magnetic_order": "none"}, "notes_on_the_results": {"notes": ["The remaining notes are on the crystal's structure and ground state.", "The ground state's band edges weren't searched for again with spin–orbit coupling, so its gap with that may be too wide."]}, "run_times": {"this_property": ["Our DFT code, r²SCAN+rVV10 single point with Bader charges (16 atoms, 4×4×4 k-mesh): 67 s on 4 vCPUs (Intel Xeon)."]}}